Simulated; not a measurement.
{"formula": "Bi13O20", "space_group": "I23", "property": "vacancy", "of": {"defect": "O vacancy", "charge": 0}, "method": {"name": "r²SCAN supercell, relaxed in a fixed cell", "program": "dft", "known_error": "In 25 pure metals the vacancy's energy was 0.3 eV from the measured one on average and up to 1.1 eV off, and O's in twelve oxides 0.8 eV and up to 1.9; no alloy or metallic compound was checked, and of magnetic compounds only two oxides, whose O vacancies were 0.3 and 0.9 eV too high."}, "notes": ["Only the neutral defect was calculated, though in a crystal with a gap a charged one may cost less.", "An element's sites are numbered in the order in which the structure lists them.", "The values leave out spin–orbit coupling.", "The remaining notes are on the crystal's structure and ground state.", "r²SCAN can choose the wrong magnetic order, or give one to a crystal that really has none."], "caution": "The crystal's structure or ground state is in some doubt; see the notes after the results.", "values": {"formation_energy_with_its_atom_put_in_its_element_eV": null, "element_as": null, "change_of_net_moment_muB": null}, "structure": {"cell": {"a": 10.322}, "sites": [["Bi", "2a", 0, 0, 0], ["Bi", "24f", 0.016, 0.1772, 0.6789], ["O", "8c", 0.1187, 0.1187, 0.1187], ["O", "8c", 0.3133, 0.3133, 0.3133], ["O", "24f", 0.0091, 0.3665, 0.2584]], "relaxed_in": "r²SCAN", "starting_structure": "a calculated one from the Materials Project"}, "ground_state": {"method": "r²SCAN", "program": "dft", "energy_above_hull_meV_per_atom": 24, "magnetic_order": "ferromagnetic", "kind_of_order_is_decided_in_this_method": false}, "notes_on_the_results": {"notes": ["Its energy isn't settled. Of the 33 atoms over 5.3 Å away, it moves 1 by more than the 0.5 Å that is allowed. The largest such move is O's 0.56 Å, so the supercell may be too small for it, or the crystal unstable. The crystal itself has a lower form, into which the defect lets it relax. With the atom put back, the supercell of 66 atoms relaxes to 3 meV per atom under the crystal, or 0.23 eV in all. There O has moved furthest, by 1.03 Å, and to within 0.1 Å the space group is R3. In a supercell of 66 atoms that repeats every 10.3 Å, the calculation gave 0.10 eV for the vacancy on O1, against O₂ molecules. The vacancy is set against the supercell relaxed without it, which lies 0.23 eV under the undistorted crystal. The cell's net moment changed by −2.00 μB. A lone vacancy's energy in this crystal may be very different, so nothing here counts as a value. A learned potential (PET-OMat) gave DFT its first guess.", "The remaining notes are on the crystal's structure and ground state.", "The magnetic order is undecided, since the lowest states are too close to rank with confidence.", "The gap depends on the order: in r²SCAN and on the same k-points, another state, with opposed spins and no net moment, has a gap that is 0.06 eV wider.", "Where a spin is spread over several atoms, as here, the gap in r²SCAN was typically about half of HSE06's in our tests."]}, "run_times": {"this_property": ["The learned potential PET-OMat, relaxations of a supercell with a vacancy (65 atoms, 3 defect positions): 69 s on 16 vCPUs (Intel Xeon).", "r²SCAN relaxation in a fixed cell, 13 runs (3×3×3 k-mesh, spin-polarised): from 80 s (65 atoms, 8 steps) to 7.7 min (65 atoms, 9 steps) on 16 vCPUs (AMD EPYC), summing to 39 min.", "r²SCAN single point, 6 runs: from 21 s (33 atoms, 54 k-points, spin-polarised) to 62 s (65 atoms, 3×3×3 k-mesh) on 16 vCPUs, summing to 3.7 min.", "Together these used 12 vCPU-hours.", "Its runs, timed or not, include those on the perfect crystal, but not any shared ones behind its element's energy."]}}